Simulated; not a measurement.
{"formula": "CoFeCrO4", "space_group": "P4_1", "property": "Bader charges", "method": {"name": "r²SCAN+U (U = 2.3 eV on Co, 2.5 eV on Fe and 1 eV on Cr), with Bader's analysis of the density", "program": "our DFT code", "known_error": "In our tests on over 100 crystals, our DFT code's and VASP's mean charges of an element differed by 0.01 e in the median, and by about 0.3 e at most, in perchlorates, where our DFT code's match a calculation with all the electrons."}, "notes": ["A Bader charge is not an oxidation state: in a salt it's usually smaller, and in an alloy it also counts how the atoms share the space.", "Our own script averages the atoms' charges, and gives any maximum of the density on a bond between two like atoms of a non-metal or metalloid to those atoms.", "The remaining notes are on the crystal's structure and ground state.", "In our tests on oxides, the gap in r²SCAN with a U missed measured ones by 0.5 eV on average, and was about as often too wide as too narrow.", "r²SCAN+U can choose the wrong magnetic order, or give one to a crystal that really has none.", "With a U, an order of the d orbitals can distort a crystal far more than it really does."], "structure": {"cell": {"a": 5.919, "c": 8.321}, "sites": [["Co", "4a", 0.0001, 0.245, 0], ["Fe", "4a", 0.2533, 0.2545, 0.376], ["Cr", "4a", 0.2476, 0.5004, 0.7514], ["O", "4a", 0.0122, 0.2643, 0.7514], ["O", "4a", 0.0149, 0.7401, 0.7514], ["O", "4a", 0.2598, 0.5152, 0.5128], ["O", "4a", 0.2623, 0.4871, 0.9889]], "relaxed_in": "r²SCAN+U (U = 2.3 eV on Co, 2.5 eV on Fe and 1 eV on Cr)", "starting_structure": "a calculated one from the Open Quantum Materials Database"}, "values": {"mean_charges_e": {"Co": 1.4, "Fe": 1.81, "Cr": 1.88, "O": -1.27}, "mean_basin_volumes_Å3": {"Co": 8.6, "Fe": 9.6, "Cr": 7.4, "O": 11.8}}, "ground_state": {"method": "r²SCAN+U", "program": "our DFT code", "energy_above_hull_meV_per_atom": 11, "magnetic_order": "ferrimagnetic"}, "notes_on_the_results": {"notes": ["The remaining notes are on the crystal's structure and ground state.", "The crystal's structure is within 0.1 Å of space group P4_122.", "The crystal's relaxation began in space group P4_122 with 28 atoms in the primitive cell, and didn't keep that symmetry."]}, "run_times": {"this_property": ["Our DFT code, r²SCAN+U single point with Bader charges (28 atoms, 150 k-points, spin-polarised): 3.1 min on 16 vCPUs (Intel Xeon)."]}}